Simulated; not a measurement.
{"formula": "CuGaSe2", "space_group": "I-42d", "property": "barrier to an ion's migration", "of": {"ion": "Cu", "charge": 1, "mechanism": "interstitial", "path": "the easiest"}, "method": {"name": "HSE06 in a supercell, on paths from nudged elastic bands in the learned potential PET-MAD", "program": "The DFT code, with UPET 0.3.1 and ASE 3.30 for the paths", "known_error": "In our tests on 21 barriers of charged defects in insulators, nearly all of them vacancies, HSE06 missed the measured one by 0.16 eV on average and was too low in 17, where r²SCAN missed by 0.13 eV."}, "notes": ["The barrier is the least energy, above the lowest form of one isolated interstitial, at which the hops that were found join into an endless path. The energy to make the interstitial, its binding to other defects, and zero-point motion are left out.", "The supercell has 64 atoms and repeats every 11.2 Å, with the crystal's lattice held. The interstitial is made by adding Cu⁺, against a uniform background charge, so no polaron goes with it. The lattice is r²SCAN's, and HSE06's own could give another barrier. The potential has no notion of charge, so its own energies may be those of another charge.", "The potential's own values, the hops' lengths and the size corrections come from structures that the learned potential PET-MAD relaxed and DFT didn't. The potential was trained on r²SCAN, and has no notion of charge.", "Each energy has its own size correction, for the strain between the defect and its periodic copies, which the potential finds in a cell of 320 atoms.", "HSE06 samples the supercell's whole zone with a mesh of 9 k-points.", "The limiting hop is that of DFT's path, and needn't be the one that sets the potential's own barrier.", "Fixed settings of the search for hops, unless a run says otherwise: BFGS relaxes the defect's forms to 0.015 eV/Å or for 150 steps, whichever comes first. A band starts with 5 to 9 images between its ends, and has springs of 1 eV/Å² and the improved tangent. FIRE moves it to 0.3 eV/Å or for 25 steps, and then, with its top image climbing and looser limits for the others, to 0.04 eV/Å or for 80 steps. A band that passes a resting place is split there. A top image that hasn't settled is then moved on its own, by BFGS. A hop is given up if its ends relax to other places, if over 0.12 eV/Å is left on its top image, or if an atom jumps over 2.2 Å between images. In a larger cell BFGS relaxes each form and saddle to 0.01 eV/Å or for 110 steps, with a saddle kept from moving along its band. Any band still running 120 minutes into the search is stopped, and so is any relaxation at 180 minutes.", "Fixed settings of DFT's correction of a hop: it takes up to 10 quasi-Newton steps, which start from the potential's force constants and move no atom over 0.2 Å. They end once the next is predicted to change the energy by under 0.02 eV, or 0.06 after the last that is allowed, and that change is added. A saddle whose first forces reach 0.15 eV/Å (rms) is also tested by a step off it, if any step is left. HSE06 takes its own such steps after the semilocal functional's, from that one's geometry and force constants wherever it has settled the cell.", "The remaining notes are on the crystal's structure and ground state.", "r²SCAN puts Cu's and Ag's filled d levels too high, so such a compound's gap is typically 0.6 to 1.1 eV too narrow, and can close."], "caution": "Some of these results are doubtful; see the notes after them.", "values": {"barrier_eV": 0.12, "path_crosses_the_crystal": "along a, or along a like direction in a separate row", "hops_calculated_in_DFT": [{"between": "form A and form B", "length_Å": 1.06, "direction": "along ⟨221⟩", "saddle_above_the_lowest_form_eV": 0.11}, {"between": "form B and form B", "length_Å": 2.16, "direction": "along ⟨201⟩", "saddle_above_the_lowest_form_eV": 0.12}, {"between": "form B and form D", "atoms_move_by_Å": [1.33, 1.18], "saddle_above_the_lowest_form_eV": 0.25}], "energy_above_the_lowest_form_eV": {"form A": 0.0, "form B": 0.11, "form D": 0.25}, "neighbours_of_the_moving_ion": {"at_the_limiting_saddle": "5 Se at 2.56 to 2.83 Å, 2 Ga at 2.72 Å and 2 Cu at 2.43 Å", "nearest_other_atom_there": "Se at 3.11 Å", "nearest_Se_there_had_they_not_moved": "2.49 to 2.82 Å"}, "size_correction_in_the_barrier_eV": 0.0, "by_the_learned_potential_alone": {"barrier_eV": 0.22, "energies_along_the_limiting_hop_without_size_correction_eV": [0.12, 0.15, 0.2, 0.23, 0.2, 0.14, 0.12], "limiting_hop_bows_by_Å": 0.6}}, "structure": {"cell": {"a": 5.608, "c": 11.097}, "sites": [["Cu", "4a", 0, 0, 0], ["Ga", "4b", 0, 0, 0.5], ["Se", "8d", 0.2464, 0.25, 0.125]], "relaxed_in": "r²SCAN", "starting_structure": "a measured one from the Crystallography Open Database"}, "ground_state": {"method": "r²SCAN", "program": "dft", "energy_above_hull_meV_per_atom": 0, "magnetic_order": "none"}, "notes_on_the_results": {"notes": ["As the potential relaxes it, without DFT, the interstitial can rest in several forms. Form A is at (0.00, 0.00, 0.25), with 4 Se at 2.50 Å and 3 Ga at 2.88 to 2.95 Å. Form B, which is 0.12 eV higher, is at (0.11, 0.62, 0.05), with 3 Se at 2.37 to 2.42 Å and 1 Ga at 2.55 Å. Form C, which is 0.22 eV higher, is a pair of Cu atoms 2.38 Å apart, in place of one on a site of Cu. Form D, which is 0.21 eV higher, is a pair of Cu atoms 2.38 Å apart, in place of one on a site of Cu.", "For comparison, r²SCAN by the DFT code puts the limiting saddle 0.10 eV above the same form of the interstitial, with the same correction for the cell's size, where HSE06 has 0.12. The semilocal functional's forces were already small for the interstitial and the saddle, which it left as the potential had relaxed them.", "On the interstitial as the potential had relaxed it, HSE06 found forces of 0.16 eV/Å (rms), and took 1 step, which moved atoms by up to 0.07 Å. On the saddle as the potential had relaxed it, HSE06 found forces of 0.16 eV/Å (rms), and took 1 step, which moved atoms by up to 0.08 Å.", "HSE06's barrier was sought only for the easiest path. In the semilocal functional, the easiest path takes 0.10 eV, and joining hops into one network in all three directions takes 0.24 eV, by a calculation that rests partly on structures which only the potential relaxed.", "In the supercell the potential has 0.22 eV for the saddle that limits its own easiest path, and on the same structures, with no atom moved, a second potential, PET-OMat, has 0.21 eV.", "The search follows a limited number of forms and hops, and can miss a lower path. Of 23 candidate hops, 11 were followed to a saddle, and 5 of those proved to be several hops in a row."]}, "run_times": {"this_property": ["HSE06 single point (8 atoms, 75 k-points): 21 s on 16 vCPUs (AMD EPYC).", "HSE06 single point, 18 runs (65 atoms, 9 k-points, charged cell): 39 to 56 min each on 32 vCPUs (AMD EPYC), summing to 14 h.", "r²SCAN single point (8 atoms, 75 k-points): 18 s on 4 vCPUs (Intel Xeon).", "r²SCAN single point, 6 runs (65 atoms, 9 k-points, charged cell): 65 s to 2.9 min each on 16 vCPUs, summing to 8.7 min.", "The learned potential PET-MAD, relaxations and nudged elastic bands for an interstitial's hops (65 atoms, at least 11 paths, minima and saddles relaxed again with 321 atoms): 9.0 min on 16 vCPUs (AMD EPYC).", "The learned potential PET-MAD, finite-difference Hessian to precondition DFT's steps, 6 runs (65 atoms): 90 s to 1.9 min each on 4 vCPUs (AMD EPYC), summing to 10 min.", "Together these used 468 vCPU-hours."]}}